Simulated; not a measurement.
{"formula": "LiBaAs", "space_group": "P-6m2", "property": "point defect", "of": {"defect": "Li on Ba's site"}, "method": {"name": "HSE06 supercell at one k-point, with the atoms held where r²SCAN+rVV10 left them after a search in PBEsol, and corrected for its size", "program": "VASP 6.6.1, with our DFT code for the band gap and the permittivities, and pydefect 0.10.1 for the correction"}, "notes": ["Charges from +3 to −1 were calculated, in a supercell of 48 atoms whose images lie 11.9 Å apart. There, at one mean-value k-point, away from Γ, VASP relaxed 20 defect structures with PBEsol, and then, with r²SCAN+rVV10, the best at each charge that the defect held. A relaxation stops, often at its first step in the second functional, once it is predicted to gain under 4 meV more in the first or 8 meV in the second, and that gain is counted. One that runs out of steps may have up to 50 meV left. The size correction (after Kumagai and Oba) uses a static permittivity of 14 to 31 by axis.", "This Li has no valence electron left to give once the defect's charge is −1, so at +3 the further holes are on the host's atoms. Only the nearest neighbours are listed, so longer bonds may be left out.", "The remaining notes are on the crystal's structure and ground state.", "A real form can lie above another if it is made at high pressure or temperature. DFT can also misrank two forms, as r²SCAN puts rutile above anatase, and hcp Co above bcc."], "caution": "Some of these results are doubtful; see the notes after them.", "values": {"host_band_gap_eV": 1.22, "stable_charges": [3, -1], "further_charges_may_be_stable": true, "transition_levels": [{"charges": "+3/-1", "above_valence_band_eV": 0.04, "below_conduction_band_eV": 1.18}]}, "structure": {"cell": {"a": 4.506, "c": 4.571}, "sites": [["Li", "1a", 0, 0, 0], ["Ba", "1d", "1/3", "2/3", 0.5], ["As", "1e", "2/3", "1/3", 0]], "relaxed_in": "r²SCAN+rVV10", "starting_structure": "a calculated one from the Materials Project"}, "ground_state": {"method": "r²SCAN+rVV10", "program": "our DFT code", "energy_above_hull_meV_per_atom": 44, "magnetic_order": "none"}, "notes_on_the_results": {"notes": ["VASP then ran HSE06 on five of the defect's structures and on the perfect cell, with the atoms held. Those are the states that were stable in r²SCAN or might become so, and the hybrid hasn't tested any other charge. The valence-band top is the perfect cell's highest level, moved by r²SCAN's step from its k-point to the true top, and the gap of 1.2 eV is HSE06's by our DFT code.", "As the Fermi level rises through the gap, the defect's charge goes from +3 to −1. (+3/−1) lies 0.04 eV above the valence-band top and 1.18 eV below the conduction-band bottom. It takes more than one electron at once (negative U), and there the charge +2 lies 0.29 eV higher, +1 lies 0.19 eV higher and 0 lies 0.03 eV higher by a hydrogen-like estimate.", "Counting from the valence-band top, the study from r²SCAN+rVV10's energies, in the same gap, has (0/−1) shallow, about 0.01 eV from the valence-band top by a hydrogen-like model.", "At a charge of −1, it has 4 As at 3.08 to 3.73 Å, 6 Li at 3.18 to 3.65 Å and 6 Ba at 4.06 to 4.55 Å, where Ba had 6 Li at 3.46 Å, 6 As at 3.46 Å and 8 Ba at 4.51 to 4.57 Å (of which 2 Ba are now 4.87 to 4.90 Å away and 2 As are now 3.79 Å away), and lies 0.5 Å off the site. At a charge of +3, it has 4 As at 2.49 to 2.78 Å, 4 Li at 2.51 to 2.77 Å and 3 Ba at 3.08 to 4.68 Å, where Ba had 6 Li at 3.46 Å, 6 As at 3.46 Å and 8 Ba at 4.51 to 4.57 Å (of which 2 Li are now 4.55 to 4.78 Å away, 5 Ba are now 4.74 to 6.18 Å away and 2 As are now 4.94 Å away), and lies 1.7 Å off the site, and one As atom has moved 4.0 Å off its site, and two As have formed a bond of 2.48 Å.", "In HSE06 some of the charge is in a band at a charge of 0, so that state is left out.", "That near the valence-band top, and at so high a charge, (+3/−1) may not lie in the gap at all, given the error of the correction for the cell's size.", "A charge of 0 came out stable in r²SCAN, and here its energy is only an estimate, so the level that skips it may be false.", "The remaining notes are on the crystal's structure and ground state.", "The crystal lies 44 meV per atom above another structure of this formula, one built by analogy with a form of LiBaP, in space group P6_3/mmc.", "At its size, the gap in r²SCAN+rVV10 is typically 20 to 40% too narrow, by our tests, and can be under half the real one."], "on_the_method": {"known_error": "This sort of defect wasn't checked systematically, but donors' levels deeper than 0.1 eV were 0.3 eV from measured ones on average, and anion vacancies' 0.5 eV."}}, "run_times": {"this_property": ["Our DFT code, r²SCAN single point, 2 runs (3 atoms): 7 s (5×5×5 k-mesh) and 7 s (8×8×8 k-mesh) on 4 vCPUs (AMD EPYC).", "Our DFT code, r²SCAN single point with band energies, 2 runs (3 atoms, 7×7×7 k-mesh): 7 s (bands at 3 k-points) and 11 s (bands at 133 k-points) on 4 vCPUs (AMD EPYC).", "Our DFT code, HSE06 single point with band energies (3 atoms, 6×6×6 k-mesh, bands at 1 k-point): 21 s on 16 vCPUs (AMD EPYC).", "Our DFT code, r²SCAN single point with band energies (3 atoms, 7×7×7 k-mesh, bands at 4 k-points): 8 s on 4 vCPUs (Intel Xeon).", "Our DFT code, r²SCAN DFPT Γ-point phonons, permittivity and Born charges with their ground state (3 atoms, 7×7×7 k-mesh, further k-points of its own for the field's response): 59 s on 4 vCPUs (Intel Xeon).", "pydefect, finite-size charge corrections, 28 runs: 2 to 3 s each on 4 vCPUs (AMD EPYC), summing to 65 s.", "Its runs, timed or not, include those on the perfect crystal, and the semilocal search for the defect's structures."]}}